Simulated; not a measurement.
{"formula": "K2BaSnTe4", "space_group": "I-42m", "property": "band gap", "method": {"name": "HSE06, without phonons or spin–orbit coupling, but for the values that name the coupling", "program": "dft", "known_error": "In our tests on 150 semiconductors to which it gave 1 to 4 eV, HSE06 missed the measured gap by 0.3 eV on average, and was up to about 1 eV too narrow in ionic ones."}, "notes": ["The change that spin–orbit coupling makes to the gap is from HSE06 made self-consistent with it.", "In our tests on 16 gaps under 4 eV, HSE06 with the coupling was 0.2 eV narrower than measured on average, and it can be 1 eV narrower in an ionic crystal.", "Coordinates of k are in the reciprocal axes of the conventional cell."], "structure": {"cell": {"a": 8.402, "c": 8.339}, "sites": [["K", "4c", 0, 0.5, 0], ["Ba", "2a", 0, 0, 0], ["Sn", "2b", 0, 0, 0.5], ["Te", "8i", 0.1925, 0.1925, 0.3082]], "relaxed_in": "r²SCAN+rVV10", "starting_structure": "a calculated one from the Materials Project"}, "values": {"band_gap_eV": 1.57, "gap_type": "direct", "valence_top_at": "zone-boundary point k = (1, 0, 0)", "conduction_bottom_at": "zone-boundary point k = (1, 0, 0)", "least_direct_gap_eV": 1.57, "band_gap_with_spin_orbit_eV": 1.48, "gap_type_with_spin_orbit": "indirect", "least_direct_gap_with_spin_orbit_eV": 1.52}, "ground_state": {"method": "r²SCAN+rVV10", "program": "dft", "energy_above_hull_meV_per_atom": 2, "band_gap_eV": 1.12, "band_gap_with_spin_orbit_eV": 1.1, "magnetic_order": "none"}, "run_times": {"this_property": ["HSE06 single point with band energies (8 atoms, 4×4×4 k-mesh, bands at 1 k-point): 23 s on 16 vCPUs (AMD EPYC).", "HSE06 single point (8 atoms, 16 k-points): 10 s on 16 vCPUs (AMD EPYC).", "HSE06+SOC single point (8 atoms, 16 k-points): 54 s on 16 vCPUs (AMD EPYC).", "Together these used 23 vCPU-minutes."]}}